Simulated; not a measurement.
{"material": "amorphous SiO₂/largely crystalline HfO₂ with an oxide layer of Pm, at 3.6×10¹⁴ cations/cm²", "family": "thinner and thicker dipole layers between amorphous silica and largely crystalline hafnia", "design": {"dopant": "Pm", "codopant": null, "share": 50, "cations": 4}, "added_cations_1e14_per_cm2": {"Pm": 3.63}, "method": "Learned potentials made this structure. NEP89 quenched the two films, and PET-MAD relaxed them, and then, with every mass set to 25 u, melted the middle of the stack at 5000 K, held it at 3200 K for 4.5 ps, cooled it to 1400 K in 9 ps and then to 100 K, and relaxed it. r²SCAN in our DFT code at 500 eV (PAW, Γ point, dipole correction) then relaxed it for up to 12 steps, towards 0.12 eV/Å. Atoms tagged 0 stayed where the potentials put them, and those tagged 2 moved as one body. The undoped stacks' and crystalline oxides' values were calculated beforehand in our DFT code, with the same PAW files. A threshold shift is the vacuum step of a blank, which is the same stack with a layer of HfO₂, less this stack's. The learned potential is poor for open 4f shells, so it melted La in place of Pm, and only the DFT relaxation tells the two apart. There Pm is trivalent, with its 4f electrons held in the core, so their levels are left out of the gap. The blank's layer has as many cations as this one. What HSE06 adds to the blank is taken from a blank with eight. No cell was tested for whether bonds still join the silica to the hafnia.", "check_against_measurements": "At this dose the method failed its check. With La, Al and Y, mean shifts from the blank were 0.165 V off, where predicting no shift gives 0.166, though the three came out in the measured order. From the stack with no layer, which wasn't the check's zero, they were 0.05 V off. The measured values were interpolated or scaled from other doses, and the other elements and quantities are unchecked at this one. No measured shift was compared for Pm.", "limits": "There is no silicon channel, gate metal or fixed charge, and the layer was put at the interface by hand. The potentials have no explicit long-range electrostatics. PET-MAD's energies favour large dipoles more than r²SCAN's do, so it probably exaggerates differences between layers. The slab's free faces can set its gap. The melt's height is fixed by an assumed volume for each oxide, which the added thickness mostly repeats.", "note": "This is one small glass. Its step scatters from glass to glass by 0.6 to 1.2 V, depending on the layer, so only the mean of many is a prediction. A state's shares are as our DFT code divides it among the atoms, and another division would give other shares.", "caution": "Some of these results are doubtful; see the notes after them.", "zero_of_the_shifts": "The blank only adds HfO₂ to HfO₂, which should shift nothing, yet its vacuum step lies 0.21 ± 0.05 V from that of the stack with no layer, for an unknown cause. So the zero of these shifts is unsure by about that much, and those from the blank were mostly more negative than the measured ones.", "threshold_shift_of_all_cells_V": {"mean": -0.421, "standard_error": 0.082, "cells": 128, "mean_from_the_stack_with_no_layer": -0.207}, "r2SCAN": {"vacuum_step_hafnia_less_silica_eV": 2.42, "slab_gap_eV": 0.471, "highest_filled_state_shares": {"Si": 0.0, "O": 0.96, "Hf": 0.04, "Pm": 0.0}, "lowest_empty_state_shares": {"Si": 0.48, "O": 0.51, "Hf": 0.0, "Pm": 0.0}, "threshold_shift_V": -3.978, "largest_force_left_eV_per_angstrom": 0.064, "dopants": {"Pm": {"effective_coordination_number": 5.34, "oxygen_bond_angstrom": 2.373, "share_of_its_oxygens_on_Si": 0.56, "share_of_its_oxygens_on_Hf": 0.61}}, "Si_O_Si_bridges": 41, "oxygens_on_one_Si": 13, "O_O_bonds": 0}, "structure_from_the_learned_potentials": {"cell_angstrom": [10.5, 10.5, 28.0], "elements": "Si O Si O Si O Si Si O O O Si O Si O O O Si O O O O Si O Si O O O O Si O O O O O O Si Si Si Si Si O O O O O Si O O O O O O O O O Si O O O Si Si O O O Si O Si O O Si Si O O Hf Hf O O Hf O Hf O O O O Hf Hf O Hf O Hf O O Hf O O O O O Hf O Hf O O O O Hf O O O O Hf O O Hf O O Hf Hf O O Hf O Hf Hf O Hf O O O Hf O O O Hf O O O O O O Hf Hf O Pm O Pm O O Pm O Pm O O", "tags": "0101000011111101111111011001100100101110100001111000001000010100110100101212211221211221122211122111212111112212111122111222121212212212221212221111111111", "positions_angstrom": [[3.743, 9.258, 7.275], [4.795, 0.671, 13.587], [0.996, 9.025, 6.434], [4.486, 1.579, 11.092], [5.669, 6.847, 7.441], [3.729, 0.395, 7.489], [1.188, 6.043, 6.114], [9.689, 3.949, 5.883], [9.061, 9.482, 12.378], [4.126, 9.582, 11.644], [4.448, 3.876, 14.072], [8.71, 1.171, 9.248], [1.125, 7.339, 10.001], [1.343, 4.064, 11.004], [6.398, 7.084, 8.866], [6.911, 2.881, 15.062], [0.75, 3.241, 12.215], [6.045, 3.971, 14.251], [0.242, 4.444, 9.86], [8.894, 1.02, 10.779], [0.23, 10.174, 17.304], [4.925, 1.322, 19.15], [3.985, 4.706, 6.236], [6.732, 4.003, 12.757], [5.068, 0.354, 12.042], [5.349, 4.508, 5.31], [6.988, 3.467, 7.144], [5.053, 4.08, 10.675], [1.879, 0.143, 12.795], [10.188, 5.199, 8.549], [9.614, 4.097, 7.51], [8.535, 1.204, 13.53], [8.946, 6.193, 8.833], [3.477, 3.138, 6.474], [1.833, 5.505, 11.7], [4.702, 2.614, 8.556], [0.021, 1.257, 17.661], [8.714, 7.853, 12.341], [4.211, 2.871, 10.112], [4.295, 1.884, 7.171], [5.992, 4.974, 11.653], [2.595, 9.152, 6.126], [4.532, 5.652, 7.486], [8.241, 4.316, 5.178], [0.747, 9.041, 8.044], [2.623, 3.277, 10.302], [1.145, 6.966, 11.579], [8.039, 7.73, 10.861], [10.173, 7.06, 12.265], [8.18, 1.117, 6.139], [0.695, 7.567, 5.767], [9.844, 1.242, 8.149], [0.072, 10.287, 5.946], [0.232, 5.026, 5.297], [1.743, 9.779, 10.42], [2.716, 5.594, 5.711], [6.854, 4.629, 5.992], [5.634, 1.477, 6.359], [7.288, 1.22, 8.55], [5.14, 6.126, 12.338], [9.772, 1.103, 6.497], [8.193, 0.38, 12.23], [5.046, 8.304, 6.939], [3.22, 8.6, 8.668], [7.244, 5.312, 10.648], [7.658, 6.582, 9.77], [6.85, 6.189, 6.502], [1.718, 8.66, 9.268], [0.929, 5.877, 7.725], [10.278, 2.436, 5.699], [2.507, 9.552, 11.85], [7.044, 1.832, 7.054], [5.812, 0.181, 16.585], [3.117, 3.055, 20.81], [6.598, 6.738, 18.737], [1.868, 6.546, 22.396], [5.972, 4.801, 22.82], [6.661, 0.128, 11.764], [5.29, 9.944, 18.517], [0.722, 4.797, 22.822], [1.869, 3.049, 22.396], [7.196, 4.684, 18.581], [8.367, 3.048, 20.81], [7.177, 2.217, 17.794], [2.953, 7.036, 16.319], [9.78, 8.297, 21.292], [7.119, 3.049, 22.396], [0.681, 1.791, 14.586], [5.603, 3.224, 18.651], [0.724, 8.297, 22.816], [4.531, 8.301, 21.292], [5.646, 10.05, 21.006], [9.887, 4.854, 19.251], [7.447, 1.234, 16.05], [2.044, 4.981, 17.869], [0.724, 1.299, 22.819], [8.366, 6.552, 20.809], [9.704, 1.616, 19.004], [9.779, 4.606, 16.788], [4.115, 10.257, 15.413], [3.165, 4.802, 22.768], [0.292, 6.146, 18.041], [0.394, 6.545, 21.006], [7.95, 7.471, 13.686], [4.746, 8.04, 19.182], [7.944, 7.064, 17.0], [8.956, 8.742, 17.537], [9.774, 7.827, 19.057], [0.396, 3.049, 21.006], [3.115, 10.048, 20.808], [0.051, 7.665, 16.537], [9.781, 4.797, 21.293], [1.852, 7.484, 18.596], [4.753, 5.052, 19.221], [1.858, 8.654, 16.948], [1.881, 4.184, 14.994], [8.416, 1.302, 22.768], [1.867, 10.047, 22.393], [6.713, 7.276, 15.377], [3.601, 9.704, 17.383], [5.435, 6.67, 17.174], [9.781, 1.3, 21.292], [5.973, 1.299, 22.821], [7.117, 6.55, 22.395], [8.832, 3.502, 18.246], [3.166, 8.299, 22.766], [3.519, 6.391, 18.233], [3.165, 1.301, 22.761], [8.383, 9.913, 15.878], [8.413, 4.8, 22.764], [4.531, 4.8, 21.293], [7.075, 8.894, 18.485], [8.416, 8.3, 22.768], [8.365, 10.051, 20.811], [2.595, 3.278, 16.649], [5.645, 3.05, 21.007], [3.116, 6.55, 20.809], [5.974, 8.302, 22.819], [4.477, 3.546, 17.123], [0.392, 10.048, 21.006], [5.143, 8.368, 14.87], [4.533, 1.299, 21.29], [7.119, 10.05, 22.397], [5.645, 6.551, 21.005], [2.712, 2.319, 13.444], [2.258, 9.417, 15.118], [0.051, 10.25, 14.46], [6.209, 5.47, 14.898], [2.154, 7.993, 12.356], [10.049, 3.619, 14.618], [9.405, 1.927, 16.558], [3.699, 6.247, 14.189], [1.367, 2.087, 17.606], [3.288, 1.585, 15.591]]}, "structure_after_r2SCAN": {"cell_angstrom": [10.5, 10.5, 28.0], "elements": "Si O Si O Si O Si Si O O O Si O Si O O O Si O O O O Si O Si O O O O Si O O O O O O Si Si Si Si Si O O O O O Si O O O O O O O O O Si O O O Si Si O O O Si O Si O O Si Si O O Hf Hf O O Hf O Hf O O O O Hf Hf O Hf O Hf O O Hf O O O O O Hf O Hf O O O O Hf O O O O Hf O O Hf O O Hf Hf O O Hf O Hf Hf O Hf O O O Hf O O O Hf O O O O O O Hf Hf O Pm O Pm O O Pm O Pm O O", "tags": "0101000011111101111111011001100100101110100001111000001000010100110100101212211221211221122211122111212111112212111122111222121212212212221212221111111111", "positions_angstrom": [[3.743, 9.258, 7.275], [4.854, 0.752, 13.489], [0.996, 9.025, 6.434], [4.583, 1.713, 11.075], [5.669, 6.847, 7.441], [3.729, 0.395, 7.489], [1.188, 6.043, 6.114], [9.689, 3.949, 5.883], [9.133, 9.54, 12.402], [4.193, 9.7, 11.491], [4.468, 3.888, 13.906], [8.712, 1.177, 9.258], [1.158, 7.352, 9.973], [1.38, 4.114, 11.026], [6.398, 7.084, 8.866], [6.95, 2.927, 14.936], [0.825, 3.297, 12.251], [6.066, 3.98, 14.126], [0.268, 4.458, 9.857], [8.949, 1.067, 10.774], [0.47, 10.236, 17.05], [5.193, 1.368, 18.934], [3.985, 4.706, 6.236], [6.695, 4.003, 12.612], [5.146, 0.439, 11.964], [5.349, 4.508, 5.31], [6.988, 3.467, 7.144], [5.114, 4.23, 10.471], [1.957, 0.235, 12.7], [10.188, 5.199, 8.549], [9.614, 4.097, 7.51], [8.608, 1.277, 13.539], [8.946, 6.193, 8.833], [3.477, 3.138, 6.474], [1.877, 5.561, 11.684], [4.702, 2.614, 8.556], [0.247, 1.298, 17.476], [8.785, 7.916, 12.286], [4.246, 2.971, 10.101], [4.295, 1.884, 7.171], [5.995, 5.053, 11.573], [2.595, 9.152, 6.126], [4.532, 5.652, 7.486], [8.241, 4.316, 5.178], [0.747, 9.041, 8.044], [2.66, 3.347, 10.301], [1.223, 7.029, 11.564], [8.145, 7.858, 10.766], [10.254, 7.153, 12.222], [8.18, 1.117, 6.139], [0.695, 7.567, 5.767], [9.844, 1.242, 8.149], [0.072, 10.287, 5.946], [0.232, 5.026, 5.297], [1.758, 9.835, 10.369], [2.716, 5.594, 5.711], [6.854, 4.629, 5.992], [5.634, 1.477, 6.359], [7.288, 1.22, 8.55], [5.129, 6.215, 12.198], [9.772, 1.103, 6.497], [8.268, 0.434, 12.255], [5.046, 8.304, 6.939], [3.22, 8.6, 8.668], [7.324, 5.41, 10.679], [7.692, 6.654, 9.775], [6.85, 6.189, 6.502], [1.722, 8.683, 9.271], [0.929, 5.877, 7.725], [10.278, 2.436, 5.699], [2.584, 9.633, 11.782], [7.044, 1.832, 7.054], [6.051, 0.2, 16.397], [3.44, 3.1, 20.594], [6.838, 6.714, 18.617], [2.191, 6.592, 22.18], [6.294, 4.846, 22.604], [6.746, 0.187, 11.725], [5.534, 9.977, 18.35], [1.045, 4.842, 22.606], [2.192, 3.094, 22.18], [7.458, 4.716, 18.41], [8.689, 3.093, 20.594], [7.409, 2.27, 17.592], [3.165, 7.066, 16.163], [10.103, 8.342, 21.076], [7.441, 3.094, 22.18], [0.895, 1.769, 14.58], [5.85, 3.258, 18.461], [1.047, 8.342, 22.6], [4.854, 8.346, 21.076], [5.968, 10.096, 20.79], [10.157, 4.89, 19.045], [7.664, 1.284, 15.846], [2.287, 5.03, 17.73], [1.047, 1.344, 22.603], [8.688, 6.597, 20.593], [9.917, 1.59, 18.821], [10.004, 4.643, 16.616], [4.297, 10.291, 15.312], [3.488, 4.848, 22.552], [0.528, 6.19, 17.852], [0.717, 6.59, 20.79], [7.983, 7.443, 13.558], [5.001, 8.064, 18.982], [8.167, 7.075, 16.81], [9.154, 8.759, 17.348], [10.039, 7.882, 18.838], [0.719, 3.094, 20.79], [3.438, 10.093, 20.592], [0.279, 7.715, 16.33], [10.104, 4.842, 21.077], [2.087, 7.536, 18.43], [5.074, 5.139, 19.014], [2.066, 8.696, 16.807], [2.043, 4.22, 14.877], [8.738, 1.348, 22.552], [2.19, 10.092, 22.177], [6.777, 7.271, 15.316], [3.821, 9.73, 17.242], [5.664, 6.703, 17.012], [10.104, 1.345, 21.076], [6.296, 1.344, 22.605], [7.44, 6.595, 22.179], [9.076, 3.512, 18.126], [3.489, 8.344, 22.55], [3.759, 6.448, 18.104], [3.488, 1.346, 22.545], [8.651, 9.978, 15.7], [8.735, 4.845, 22.548], [4.854, 4.846, 21.077], [7.305, 8.923, 18.276], [8.739, 8.345, 22.552], [8.688, 10.096, 20.594], [2.8, 3.335, 16.549], [5.968, 3.095, 20.791], [3.439, 6.595, 20.593], [6.297, 8.347, 22.603], [4.689, 3.614, 16.958], [0.715, 10.093, 20.79], [5.265, 8.404, 14.73], [4.856, 1.344, 21.074], [7.442, 10.095, 22.181], [5.968, 6.596, 20.789], [2.798, 2.308, 13.446], [2.426, 9.478, 14.97], [0.252, 10.26, 14.434], [6.161, 5.509, 14.716], [2.255, 8.07, 12.276], [10.306, 3.618, 14.603], [9.619, 1.995, 16.4], [3.835, 6.211, 14.128], [1.578, 2.152, 17.513], [3.464, 1.633, 15.504]]}, "notes_on_the_results": {"known_limit": "Where our DFT code holds a lanthanide's 4f shell in the core, it uses pslibrary's PAW files with an added f projector. That projector was set by agreement with VASP, so a repeat in VASP isn't wholly independent. "}, "run_times": ["melt and quench of 2 cells with the learned potential PET-MAD, 64 runs (154 atoms): 2,827 to 5,290 s each on 4 vCPUs (AMD EPYC).", "r²SCAN relaxation in our DFT code, 128 runs (154 atoms): 116 to 854 s each on 16 vCPUs (AMD EPYC, Intel Xeon).", "HSE06 single point in our DFT code, 4 runs (154 atoms): 492 to 603 s each on 16 vCPUs (AMD EPYC)."]}